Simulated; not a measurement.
{"formula": "BaIrO3", "space_group": "P6_3mc", "property": "Mössbauer parameters", "of": {"nucleus": "193Ir"}, "method": {"name": "r²SCAN", "program": "dft", "known_error": "These runs use's own PAW data, which differ from the ground state's."}, "notes": ["Spin–orbit coupling is left out, which can move the gradients at and beside Ir. In our tests it moved some heavy elements' by next to nothing, and Bi's in Bi₂Se₃ by over half."], "caution": "The crystal's structure or ground state is in some doubt; see the notes after the results.", "values": {"sites": {"Ir": {"isomer_shift_mm_per_s": -0.85, "quadrupole_splitting_mm_per_s": 4.04, "Vzz_1e21_V_per_m2": 26.2, "asymmetry": 0, "Vzz_axis": "along c"}}}, "structure": {"cell": {"a": 5.777, "c": 5.099}, "sites": [["Ba", "2b", "1/3", "2/3", 0], ["Ir", "2a", 0, 0, 0.1905], ["O", "6c", 0.1573, 0.8427, 0.4395]], "relaxed_in": "r²SCAN", "starting_structure": "a calculated one from the Alexandria database"}, "ground_state": {"method": "r²SCAN", "program": "dft", "energy_above_hull_meV_per_atom": 10, "magnetic_order": "none"}, "notes_on_the_results": {"notes": ["The parameters are for atoms at rest. Velocities are for the γ ray of 73 keV. The splitting has the sign of eQVzz, for the ground level's tabulated quadrupole moment Q of +751 mb (Stone, IAEA, INDC(NDS)-0833, 2021).", "By Löwdin's projections in the DFT code, Ir's d orbitals hold 7.11 electrons, and dxy + dx²−y² − (dxz + dyz)/2 − dz² is +0.45, with z along the axis of Vzz. These counts move charge from anions to cations, so they compare only between sites with like neighbours, and to about 0.03 electron. A positive imbalance makes Vzz more positive, but uneven p orbitals, which aren't counted, often outweigh it.", "The isomer shift is against Ir metal, from the density at the nucleus by a straight line that is fitted to the measured shifts of 7 sites. So few sites make the known error itself unsure, and five of them are complex ions, which we calculated in salts of our own choice.", "The remaining notes are on the crystal's structure and ground state.", "The crystal lies 10 meV per atom above another structure of this formula, one from our own calculations in space group Pnma."]}, "run_times": {"this_property": ["r²SCAN single point with electric field gradients (10 atoms, 3,136 k-points): 73 s on 4 vCPUs (Intel Xeon).", "r²SCAN single point with electric field gradients on a coarser k-mesh as a check (10 atoms, 1,573 k-points): 35 s on 4 vCPUs (Intel Xeon).", "r²SCAN single point (10 atoms, 810 k-points): 28 s on 4 vCPUs (AMD EPYC).", "Together these used 9.1 vCPU-minutes."]}}